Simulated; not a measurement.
{"reaction": "[Fe(CH₂N₅)(H₂O)₅]⁺ + CH₂N₅⁻ ⇌ [Fe(CH₂N₅)₂(H₂O)₄] + H₂O", "what": "Binding of CH₂N₅⁻, to give Fe(II) with 2 × 5-aminotetrazolate, at a net charge of 0", "ligand": {"name": "5-aminotetrazolate", "as_a_neutral_molecule": "CH₃N₅", "SMILES_without_its_movable_protons,_and_with_its_donors_numbered": "Nc1[n-:1][n:2][n:3][n:4]1"}, "about": "An equilibrium in water at 25 °C and infinite dilution, of the sort that decides what wet etches, cleans and polishes dissolve and keep in solution. A complex here has one central atom, and is given in its lowest form found, with whatever number of bound waters that has. Ions and ligands are crossed to fill series, so many of these species would really precipitate, polymerise or react further, or form too slowly to be seen, and none of that is considered.", "series": ["Binding of CH₂N₅⁻, to give M(II) with 2 × 5-aminotetrazolate, at a net charge of 0", "Binding of L, with a charge of −1, to give Fe(II) with 2 × L, at a net charge of 0", "Binding of CH₂N₅⁻, to give Fe(II) with n × 5-aminotetrazolate, at a net charge of +2 − n"], "method": {"solvent": "There are two models of the water, both inside a continuum. The fuller one gives each solute 12 explicit outer waters, beyond any that are bound to its centre. The other has no outer waters. The continuum has no hydrogen bonds, and hydrates small or highly charged ions too weakly, so without outer waters a reaction that neutralises charge is often too favourable by many powers of ten.", "structures": "The learned potential OrbMol-v2, with a cheap continuum and corrections from DFT, searched the number of bound waters, the donors, the protons' places, the shape and the conformation. The lowest forms were then relaxed in B3LYP-D4 by PySCF, in C-PCM water with SMD's radii, with def2-SVP on H to F, def2-TZVP on heavier atoms (less the main groups' f functions), and diffuse functions on N, chalcogens and halogens. They were ranked by their free energy in ωB97M-V, the main method, less 8 kJ/mol for each bound water, which is our estimate of its gain from outer waters. The lowest was given outer waters, as were any close second and any likely form with one or two more bound waters, which may last only among outer ones. The lowest of those was then taken, by that method and the potential's vibrations, or by DFT's own where those were in doubt. It's used in every method. The model with no outer waters uses the form from which that cluster was begun, which needn't be its own lowest. Except under its clusters, a species is described below as it is with no outer waters.", "outer_waters": "The learned potential searched about 250 arrangements of the outer waters on that form, and B3LYP-D4 relaxed the whole of the likeliest cluster in which the solute keeps its protons and ligands. Its vibrations are from one-sided differences of DFT's forces, less the potential's estimate of their anharmonic error. A solute X has the chemical potential of X(H₂O)₁₂, less that of (H₂O)₁₂ at a twelfth of the liquid's concentration. One minimum so stands for the liquid's many arrangements. Bound waters may come off as it relaxes, which leaves more than 12 outer ones, and those further ones are subtracted at water's own chemical potential. The solute's conformation isn't searched again among the waters, so it may keep an inner hydrogen bond that they would really open. A free ligand, or an ion with only water's ligands, usually has the mean of two or three independent searches. Any CCSD(T) value with outer waters is ωB97M-V's, plus what CCSD(T) changes in the reaction without them, in which each proton is for this counted as H₃O⁺ less H₂O. There is none if a species has another form among the waters.", "free_energies": "All methods share the terms for nuclear motion: a rigid rotor with B3LYP-D4's unscaled harmonic vibrations, from differences of its forces, with Grimme's free-rotor entropy for modes under about 100 cm⁻¹. Small imaginary wavenumbers, which waters' nearly free turns often give, count as real. The terms include the spin's multiplicity and the symmetry number, which for a complex and its clusters is that of its donors on the nearest ideal polyhedron, halved if it's chiral and its ligand isn't. A linear complex has the whole molecule's, if that is larger. Other forms, conformers and orbital degeneracy aren't counted. Solutes are at 1 mol/L, and water is the pure liquid.", "further_searches": "DFT also relaxed a form of [Fe(CH₂N₅)₂(H₂O)₄] that was taken from a like ion or from a second search, and compared it with outer waters.", "energies": "Final energies are single points by PySCF, in the def2-TZVPD basis with density fitting, in SMD's continuum of water at 25 °C, with SMD18's radii for Br and I and at least 2 Å for each metal. Elements past Kr have def2's scalar-relativistic core potentials, and there is no other relativity, no spin–orbit coupling and no counterpoise correction. The second continuum is C-PCM, with 1.2 times the van der Waals radii (1.32 Å for H, and at least 2.4 Å for metals) and no surface tensions. The values in a vacuum are on the same structures. There most ions with two or more negative charges don't bind their last electrons, which only the basis holds in. Open shells are unrestricted. Several fillings of the centre's open shell were tried where its levels lie close.", "water": "With outer waters, a water molecule's chemical potential is the step from (H₂O)₁₂ to (H₂O)₁₃, by the means of about 16 searches of each. Without them, it's that of one molecule in the continuum, at 55.34 mol/L.", "properties": "Charges, spins and Wiberg's bond orders are of ωB97M-V's orbitals in SMD, in intrinsic atomic orbitals that are built on the free atoms' Hartree–Fock orbitals. The frontier levels are that calculation's too, where the lowest empty one is often a diffuse state, and the dipole is about the centre of mass.", "tests": "Of 464 species that were searched again with twice the starts, 13 came out over 14 kJ/mol lower with outer waters, which is 2.5 powers of ten in a constant, and 13 as much higher. The largest fall was 25 kJ/mol. Of 925 searches of outer waters on ions that had several, 1 ended over 25 kJ/mol above their middle one, or the lower of two. Such a stray is left out, but wouldn't be noticed in a complex with a ligand, which nearly always has only one. In 189 reactions with no outer waters, ωB97M-V/def2-QZVPPD was 2.9 kJ/mol from the main method on average (4.2% of their free energies' mean size). In 189 reactions with no outer waters, ωB97M-V by Psi4 was 0.9 kJ/mol from the main method on average (1.3% of their free energies' mean size).", "runs": "The runs below include those on rival forms, whose warnings needn't apply to the forms that are used."}, "free_energy's_parts_kJ_per_mol": {"ωB97M-V energy in a vacuum": -492.6, "ωB97M-V SMD solvation": 431.5, "B3LYP-D4 nuclear motion, with spin and symmetry": 35.5, "total with no outer waters": -25.6, "ωB97M-V change to the model with outer waters": 24.2, "total with 12 outer waters": -1.4}, "species": [{"species": "[Fe(CH₂N₅)(H₂O)₅]⁺", "spin": "quintet", "spins_tried": ["quintet"], "ωB97M-V_⟨S²⟩": 6.006, "coordination_number": 6, "shape": "octahedral", "opposite_each_other": ["H₂O and H₂O", "H₂O and H₂O", "H₂O and ring N (like atom 2) of CH₂N₅"], "bonds_to_the_centre": [{"donor": "ring N (like atom 2) of CH₂N₅", "B3LYP-D4_lengths_Å": [2.1], "ωB97M-V_bond_orders": [0.23]}, {"donor": "H₂O", "B3LYP-D4_lengths_Å": [2.149, 2.161, 2.173, 2.2, 2.202], "ωB97M-V_bond_orders": [0.16, 0.16, 0.15, 0.14, 0.14]}], "ωB97M-V_charges_e": {"Fe": 1.42, "CH₂N₅": -0.79, "H₂O, on average": 0.07}, "ωB97M-V_spin_on_the_centre": 3.79, "most_positive_proton": {"on": "O", "ωB97M-V_charge_e": 0.436, "B3LYP-D4_bond_length_Å": 0.971}, "ωB97M-V_levels_eV": {"highest filled": -8.708, "lowest empty": 0.477}, "ωB97M-V_dipole_D": 14.14, "ωB97M-V_SMD_solvation_energy_kJ_per_mol": -361.4, "B3LYP-D4_zero_point_energy_kJ_per_mol": 459.9, "symmetry_number": 4, "searched": {"relaxations by the learned potential": 660, "constitutions ranked by DFT": 92, "forms that DFT began to relax": 12}, "other_forms": [{"form": "[Fe(CH₂N₅)(H₂O)₅]⁺", "spin": "quintet", "shape": "octahedral", "donors": {"ring N (like atom 1) of CH₂N₅": 1, "H₂O": 5}}, {"form": "[Fe(CH₂N₅)(H₂O)₄]⁺", "spin": "quintet", "shape": "trigonal bipyramidal", "donors": {"ring N (like atom 2) of CH₂N₅": 1, "H₂O": 4}}], "forms_compared_with_outer_waters": {"about": "Each is from its own search, and as DFT left it. Their free energies are by ωB97M-V and the learned potential's vibrations, and are unsure by about 10 kJ/mol. ", "forms": [{"form": "[Fe(CH₂N₅)(H₂O)₅]⁺", "spin": "quintet", "shape": "octahedral", "donors": {"ring N (like atom 2) of CH₂N₅": 1, "H₂O": 5}, "free_energy_kJ_per_mol": 0}, {"form": "[Fe(CH₂N₅)(H₂O)₅]⁺", "spin": "quintet", "shape": "octahedral", "donors": {"ring N (like atom 1) of CH₂N₅": 1, "H₂O": 5}, "free_energy_kJ_per_mol": 2}]}, "its_clusters_with_outer_waters": [{"hydrogen_bonds_given_to_the_outer_waters": 10, "hydrogen_bonds_taken_from_them": 5, "ωB97M-V_charge_on_them_e": 0.31, "B3LYP-D4_bonds_to_the_centre_Å": {"ring N (like atom 2) of CH₂N₅": [2.184], "H₂O": [2.135, 2.136, 2.158, 2.207, 2.224]}, "ωB97M-V_chemical_potential_less_that_with_no_outer_waters_kJ_per_mol": -22.5}]}, {"species": "CH₂N₅⁻", "spin": "singlet", "most_positive_proton": {"on": "N", "ωB97M-V_charge_e": 0.323, "B3LYP-D4_bond_length_Å": 1.018}, "ωB97M-V_most_negative_donor's_charge_e": -0.46, "ωB97M-V_levels_eV": {"highest filled": -8.246, "lowest empty": 1.527}, "ωB97M-V_dipole_D": 6.86, "ωB97M-V_SMD_solvation_energy_kJ_per_mol": -283.6, "B3LYP-D4_zero_point_energy_kJ_per_mol": 131.9, "symmetry_number": 1, "searched": {"relaxations by the learned potential": 176, "constitutions ranked by DFT": 1, "forms that DFT began to relax": 3}, "its_clusters_with_outer_waters": [{"hydrogen_bonds_given_to_the_outer_waters": 1, "hydrogen_bonds_taken_from_them": 5, "ωB97M-V_charge_on_them_e": -0.41, "ωB97M-V_chemical_potential_less_that_with_no_outer_waters_kJ_per_mol": 4.0}, {"hydrogen_bonds_given_to_the_outer_waters": 1, "hydrogen_bonds_taken_from_them": 6, "ωB97M-V_charge_on_them_e": -0.39, "ωB97M-V_chemical_potential_less_that_with_no_outer_waters_kJ_per_mol": 0.6}, {"hydrogen_bonds_given_to_the_outer_waters": 2, "hydrogen_bonds_taken_from_them": 6, "ωB97M-V_charge_on_them_e": -0.38, "ωB97M-V_chemical_potential_less_that_with_no_outer_waters_kJ_per_mol": 3.7}]}, {"species": "[Fe(CH₂N₅)₂(H₂O)₄]", "spin": "quintet", "spins_tried": ["quintet"], "ωB97M-V_⟨S²⟩": 6.006, "coordination_number": 6, "shape": "octahedral", "opposite_each_other": ["H₂O and H₂O", "H₂O and ring N (like atom 1) of CH₂N₅", "H₂O and ring N (like atom 1) of CH₂N₅"], "bonds_to_the_centre": [{"donor": "ring N (like atom 1) of CH₂N₅", "B3LYP-D4_lengths_Å": [2.118, 2.123], "ωB97M-V_bond_orders": [0.24, 0.22]}, {"donor": "H₂O", "B3LYP-D4_lengths_Å": [2.207, 2.209, 2.215, 2.224], "ωB97M-V_bond_orders": [0.14, 0.14, 0.14, 0.14]}], "ωB97M-V_charges_e": {"Fe": 1.4, "CH₂N₅, on average": -0.78, "H₂O, on average": 0.04}, "ωB97M-V_spin_on_the_centre": 3.78, "most_positive_proton": {"on": "O", "ωB97M-V_charge_e": 0.43, "B3LYP-D4_bond_length_Å": 0.971}, "ωB97M-V_levels_eV": {"highest filled": -8.544, "lowest empty": 0.67}, "ωB97M-V_dipole_D": 9.32, "ωB97M-V_SMD_solvation_energy_kJ_per_mol": -182.7, "B3LYP-D4_zero_point_energy_kJ_per_mol": 540.1, "symmetry_number": 2, "searched": {"relaxations by the learned potential": 308, "constitutions ranked by DFT": 32, "forms that DFT began to relax": 9}, "other_forms": [{"form": "[Fe(CH₂N₅)₂(H₂O)₃]", "spin": "quintet", "shape": "trigonal bipyramidal", "donors": {"ring N (like atom 1) of CH₂N₅": 2, "H₂O": 3}}, {"form": "[Fe(CH₂N₅)(CH₃N₅)(OH)(H₂O)₃]", "spin": "quintet", "shape": "octahedral", "donors": {"ring N (like atom 1) of CH₃N₅": 1, "ring N (like atom 1) of CH₂N₅": 1, "OH": 1, "H₂O": 3}, "the_ligands'_movable_protons_are_on": {"ring N (like atom 1)": 1}}, {"form": "[Fe(CH₂N₅)(CH₃N₅)(OH)(H₂O)₂]", "spin": "quintet", "shape": "trigonal bipyramidal", "donors": {"ring N (like atom 1) of CH₃N₅": 1, "ring N (like atom 2) of CH₂N₅": 1, "H₂O": 2, "OH": 1}, "the_ligands'_movable_protons_are_on": {"ring N (like atom 1)": 1}}], "B3LYP-D4_harmonic_wavenumbers_cm⁻¹": "35 38 49 61 73 87 94 111 118 128 134 140 144 170 177 190 199 212 245 253 274 288 302 304 321 347 365 381 391 410 441 446 454 505 538 540 643 664 710 727 743 752 755 779 792 823 864 1050 1052 1103 1121 1128 1145 1156 1160 1186 1192 1310 1335 1479 1482 1540 1551 1572 1580 1584 1596 1609 1616 3353 3412 3435 3538 3579 3594 3638 3752 3802 3803 3807 3828", "B3LYP-D4_atoms_Å": "Fe 0.000 0.000 0.000; N -0.939 2.753 -2.019; C -1.358 2.779 -0.693; N -1.246 1.715 0.118; N -1.736 2.120 1.307; N -2.098 3.364 1.214; N -1.878 3.817 -0.037; H -1.445 2.037 -2.553; H -1.042 3.660 -2.474; N -2.898 0.204 -2.222; C -2.092 -0.909 -2.267; N -1.057 -1.137 -1.441; N -0.506 -2.295 -1.876; N -1.169 -2.724 -2.901; N -2.181 -1.882 -3.183; H -3.758 0.113 -2.757; H -3.060 0.575 -1.288; O 1.386 -1.739 -0.014; O 1.461 0.878 1.405; O 1.236 1.014 -1.533; O -1.120 -0.627 1.795; H 0.947 -2.306 -0.694; H 1.399 -2.264 0.801; H 1.111 1.589 1.966; H 2.239 1.260 0.968; H 1.473 0.451 -2.286; H 0.658 1.728 -1.903; H -0.623 -1.018 2.530; H -1.488 0.216 2.132", "forms_compared_with_outer_waters": {"about": "Each is from its own search, and as DFT left it. Their free energies are by ωB97M-V and B3LYP-D4's vibrations, since the learned potential's were in doubt here.", "forms": [{"form": "[Fe(CH₂N₅)₂(H₂O)₄]", "spin": "quintet", "shape": "octahedral", "donors": {"ring N (like atom 1) of CH₂N₅": 2, "H₂O": 4}, "free_energy_kJ_per_mol": 0}, {"form": "[Fe(CH₂N₅)(CH₃N₅)(OH)(H₂O)₃]", "spin": "quintet", "shape": "octahedral", "donors": {"ring N (like atom 1) of CH₃N₅": 1, "ring N (like atom 1) of CH₂N₅": 1, "OH": 1, "H₂O": 3}, "the_ligands'_movable_protons_are_on": {"ring N (like atom 1)": 1}, "free_energy_kJ_per_mol": 10}, {"form": "[Fe(CH₂N₅)₂(H₂O)₃]", "spin": "quintet", "shape": "trigonal bipyramidal", "donors": {"ring N (like atom 1) of CH₂N₅": 2, "H₂O": 3}, "free_energy_kJ_per_mol": 23}]}, "its_clusters_with_outer_waters": [{"hydrogen_bonds_given_to_the_outer_waters": 7, "hydrogen_bonds_taken_from_them": 9, "ωB97M-V_charge_on_them_e": -0.16, "B3LYP-D4_bonds_to_the_centre_Å": {"ring N (like atom 1) of CH₂N₅": [2.165, 2.171], "H₂O": [2.169, 2.181, 2.222, 2.255]}, "ωB97M-V_chemical_potential_less_that_with_no_outer_waters_kJ_per_mol": -4.6}], "the_first_cluster's_B3LYP-D4_atoms_Å": "Fe 0.000 0.000 0.000; N -0.952 2.412 -2.472; C -1.261 2.734 -1.159; N -1.081 1.878 -0.136; N -1.459 2.560 0.953; N -1.819 3.758 0.610; N -1.715 3.911 -0.718; H -1.507 1.605 -2.789; H -1.083 3.201 -3.104; N -2.779 -0.040 -2.392; C -1.878 -1.071 -2.389; N -1.002 -1.314 -1.398; N -0.295 -2.387 -1.811; N -0.701 -2.748 -2.987; N -1.697 -1.946 -3.390; H -3.498 -0.126 -3.108; H -3.168 0.169 -1.465; O 1.571 -1.571 0.044; O 1.281 0.739 1.703; O 1.216 0.899 -1.571; O -1.302 -0.697 1.589; H 1.245 -2.274 -0.552; H 1.695 -1.948 0.943; H 0.747 1.209 2.385; H 1.989 1.335 1.371; H 1.704 0.304 -2.207; H 0.641 1.494 -2.113; H -1.110 -1.635 1.886; H -1.208 -0.139 2.387; O -1.324 3.671 4.998; H -0.561 4.152 5.355; H -1.669 4.246 4.270; O -0.740 1.508 3.344; H -0.866 2.178 4.054; H -1.110 1.955 2.534; O 3.167 1.906 0.085; H 2.491 1.735 -0.613; H 3.442 2.828 -0.028; O 2.764 -0.585 -3.162; H 2.468 -1.463 -3.499; H 3.391 -0.763 -2.428; O 1.858 -1.761 2.757; H 2.732 -1.878 3.158; H 1.770 -0.800 2.556; O -3.773 0.080 0.448; H -2.942 -0.232 0.870; H -3.848 1.005 0.726; O -0.578 -3.114 2.416; H 0.323 -2.806 2.646; H -0.462 -3.675 1.611; O -0.357 -4.593 0.092; H 0.453 -5.124 0.036; H -0.254 -3.905 -0.600; O -2.303 5.223 2.927; H -2.189 4.770 2.049; H -3.259 5.357 3.019; O 1.829 -2.967 -4.294; H 0.923 -3.076 -3.929; H 2.303 -3.772 -4.032; O 4.133 -0.717 -0.686; H 4.070 0.228 -0.447; H 3.271 -1.077 -0.379; O -3.055 -2.213 -5.805; H -2.552 -2.108 -4.953; H -2.568 -1.674 -6.445"}], "run_times": ["a search by a learned potential (OrbMol-v2, with a cheap continuum), with single points by B3LYP-D4 in C-PCM water in PySCF (27 atoms): 631 s on 16 vCPUs (AMD EPYC).", "relaxation of the likeliest forms by B3LYP-D4 in C-PCM water, in PySCF, 3 runs (27 to 29 atoms): 507 to 3,096 s each on 16 vCPUs (AMD EPYC).", "a search by a learned potential (OrbMol-v2, with a cheap continuum), with single points and forces by B3LYP-D4 in C-PCM water in PySCF, 3 runs (24 to 29 atoms): 1,159 to 2,950 s each on 16 vCPUs (AMD EPYC).", "relaxation of the likeliest forms by B3LYP-D4 in C-PCM water, in PySCF, 2 runs (21 atoms): 256 to 630 s each on 8 vCPUs (AMD EPYC, Intel Xeon).", "a search by a learned potential (OrbMol-v2, with a cheap continuum), with single points by B3LYP-D4 in C-PCM water in PySCF, 2 runs (3 to 8 atoms): 18 to 96 s each on 8 vCPUs (AMD EPYC).", "relaxation of the likeliest forms by B3LYP-D4 in C-PCM water, in PySCF, 2 runs (3 to 8 atoms): 17 to 67 s each on 4 vCPUs (AMD EPYC).", "vibrations by B3LYP-D4 in C-PCM water, in PySCF, 2 runs (3 to 8 atoms): 5 to 66 s each on 4 vCPUs (AMD EPYC).", "def2-TZVPD single points in PySCF, in four functionals in SMD water, and in ωB97M-V also in C-PCM and a vacuum, 9 runs (3 to 24 atoms): 11 to 1,549 s each on 4 vCPUs (AMD EPYC, Intel Xeon).", "vibrations by B3LYP-D4 in C-PCM water, in PySCF, 3 runs (21 to 24 atoms): 685 to 1,222 s each on 16 vCPUs (AMD EPYC).", "a search of outer waters by a learned potential (OrbMol-v2, with a cheap continuum), 8 runs (44 to 65 atoms): 720 to 2,026 s each on 32 vCPUs (AMD EPYC, Intel Xeon).", "relaxation with outer waters by B3LYP-D4 in C-PCM water, in PySCF, 5 runs (60 to 65 atoms): 2,039 to 2,690 s each on 32 vCPUs (AMD EPYC, Intel Xeon).", "def2-TZVPD single points in PySCF, in three functionals in SMD water, 3 runs (60 to 62 atoms): 1,645 to 2,048 s each on 32 vCPUs (AMD EPYC, Intel Xeon).", "vibrations with outer waters by B3LYP-D4 in C-PCM water, in PySCF, 28 runs (44 to 65 atoms): 1,327 to 4,484 s each on 32 vCPUs (AMD EPYC, Intel Xeon).", "relaxation with outer waters by B3LYP-D4 in C-PCM water, in PySCF, 3 runs (44 atoms): 413 to 615 s each on 16 vCPUs (AMD EPYC, Intel Xeon).", "def2-TZVPD single points in PySCF, in three functionals in SMD water, 3 runs (44 atoms): 691 to 751 s each on 16 vCPUs (Intel Xeon).", "def2-TZVPD single points in PySCF, in four functionals in SMD water, and in ωB97M-V also in C-PCM and a vacuum, 5 runs (23 to 29 atoms): 982 to 1,356 s each on 8 vCPUs (AMD EPYC).", "vibrations by B3LYP-D4 in C-PCM water, in PySCF, 4 runs (26 to 29 atoms): 918 to 1,539 s each on 32 vCPUs (AMD EPYC, Intel Xeon).", "def2-TZVPD single points in PySCF, in three functionals in SMD water, 2 runs (65 atoms): 1,305 to 1,589 s each on 60 vCPUs (AMD EPYC, Intel Xeon)."]}